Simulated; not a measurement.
{"material": "NaTa₀.₇₅Sb₀.₂₅O₃/Sr₀.₅Pb₀.₅Ti₀.₇₅Ge₀.₂₅O₃ on NaTa₀.₇₅Sb₀.₂₅O₃(001)", "family": "junctions of perovskite oxides", "design": {"substrate": "NaTa0.75Sb0.25O3", "face": "001", "first": "NaTa0.75Sb0.25O3", "second": "Sr0.5Pb0.5Ti0.75Ge0.25O3"}, "junction": "NaTa₀.₇₅Sb₀.₂₅O₃/Sr₀.₅Pb₀.₅Ti₀.₇₅Ge₀.₂₅O₃ on NaTa₀.₇₅Sb₀.₂₅O₃(001)", "structure": "perovskite", "substrate": "NaTa₀.₇₅Sb₀.₂₅O₃", "face": "(001)", "method": {"program": "dft", "version": "0.2.0 for most permittivities and relaxations of superlattices", "settings": "PAW at 520 eV. Each layer is relaxed in r²SCAN as a strained bulk crystal. Its band edges are those of a dielectric-dependent hybrid, which is PBE0 with its share of exact exchange set once to the inverse of the layer's electronic permittivity in r²SCAN. r²SCAN adds the shifts from a finer k-mesh and from spin–orbit coupling. The potentials at the atoms of an r²SCAN superlattice line up the two layers, whose middles are held while the interfaces relax, and the barriers are the mean of its two interfaces'."}, "check_against_measurements": {"summary": "The barrier for holes was compared with five measured junctions (Schafranek et al., 2011; Treske et al., 2015; Baniecki et al., 2017; Kim et al., 2019; Hoffmann et al., 2026), which are too few for a verdict. Two of the five are photoemission values that their authors think 0.3 and 0.4 eV too small, and two more junctions were left out since laboratories disagree. Its mean error was 0.58 eV in a value, more than the measured values' mean size of 0.34 eV, and 0.43 eV in a change between two junctions, which beats predicting no change (0.73 eV) only through one of the five. Two barriers calculated as 1.1 eV were measured as 0.16 and 0.30 eV, and one calculated as −0.54 eV as 0.15 eV. HSE06, which hadn't been chosen beforehand, did better on the same five, with 0.37 eV in a value and 0.16 eV in a change. The barrier for electrons did worse than predicting no change, with a mean error of 1.2 eV on six junctions, whose values were derived from valence offsets and gaps, or from tunnelling fits that their authors call underestimates (Kim et al., 2017 and 2019; Cho et al., 2021). Alloys and the gaps are unchecked.", "properties": {"barrier for holes": {"bar": "missed, with too few cases, an error in a change of 0.43 eV, against a bar of 0.35 and 0.73 for predicting no change, and an error in a value of 0.58 eV, against a bar of 0.17", "least_change_taken_as_resolved": "0.75 eV"}}, "failed": {"barrier for electrons": "an error in a change of 0.83 eV, against a bar of 0.13 and 0.27 for predicting no change"}}, "warnings": "An alloy is one small ordered cell, the interfaces are undoped, and the atoms don't vibrate. Whether a layer could be grown, or would relax its strain, separate or take another structure, is untested. Each bulk layer keeps a centre of inversion, so a ferroelectric is calculated unpolarised. The superlattice's free planes can polarise. In five junctions with a titanate, barring their moves in the plane changed the r²SCAN line-up by up to 0.05 eV. Relaxed in the DFT code's r²SCAN, eleven alloys' lattice constants lay from 0.1% below to 0.8% above the interpolated ones, so an alloy's strains can be out by that much. Two B cations in equal amounts are in rock-salt order, whose gap may be far from a random alloy's. The layers share an AO plane at one interface and a BO₂ plane at the other, and the barriers are the mean of the two. Those planes leave no charge even where the cations' valences differ, so any electron gas is left out.", "definitions": "The barrier for electrons is the second layer's conduction edge less the first's, and that for holes is the first's valence edge less the second's. Of the four methods, the last is the result, and the only one that the check against measurements speaks of. The substrate only sets the lattice in the plane. Strain is positive under tension, against a lattice that in an alloy is interpolated linearly between calculated ones.", "barriers_from_the_first_layer_into_the_second_eV": {"r²SCAN": {"electrons": -0.443, "holes": -1.112}, "HSE06": {"electrons": -0.344, "holes": -1.416}, "dielectric-dependent hybrid": {"electrons": -0.564, "holes": -1.687}, "that hybrid with spin–orbit coupling": {"electrons": -0.535, "holes": -1.703}}, "calculated_alignment": "straddling (type I)", "layers": [{"material": "NaTa₀.₇₅Sb₀.₂₅O₃", "is_an_ordered_model_of_an_alloy": true, "strains_along_the_cell_vectors_in_the_plane_percent": [0.0, 0.0], "principal_strains_in_the_plane_percent": [0.0, 0.0], "strain_along_the_growth_percent": 0.16, "mean_bonds_A": {"Ta–O": 1.979, "Sb–O": 1.976}, "mean_B_O_B_angles_degrees": {"in the plane": 156.1, "across the plane": 157.2}, "electronic_permittivity_r2scan": 4.38, "share_of_exact_exchange": 0.228, "orbitals_of_the_edges_r2scan": {"valence": {"O 2p": 0.996}, "conduction": {"O 2p": 0.011, "Ta 5d": 0.984}}, "gap_eV": {"r²SCAN": 3.35, "HSE06": 4.365, "dielectric-dependent hybrid": 4.92, "that hybrid with spin–orbit coupling": 4.882}, "structure_before_relaxing_A": {"symbols": ["O", "O", "O", "O", "O", "O", "O", "O", "O", "O", "O", "O", "Ta", "Ta", "Ta", "Sb", "Na", "Na", "Na", "Na"], "cell": [[5.474, 0.0, 0.0], [0.0, 5.474, 0.0], [0.0, 0.0, 7.742]], "positions": [[1.23165, 1.50535, -0.193535], [3.96865, 1.23165, 0.193535], [1.50535, 4.24235, -0.193535], [4.24235, 3.96865, 0.193535], [0.273721, 0.0, 1.9355], [2.463279, 2.737, 1.9355], [1.23165, 1.50535, 4.064535], [3.96865, 1.23165, 3.677465], [1.50535, 4.24235, 4.064535], [4.24235, 3.96865, 3.677465], [-0.273721, 0.0, 5.8065], [3.010721, 2.737, 5.8065], [0.0, 0.0, 0.0], [2.737, 2.737, 0.0], [0.0, 0.0, 3.871], [2.737, 2.737, 3.871], [2.737, 0.0, 1.9355], [0.0, 2.737, 1.9355], [2.737, 0.0, 5.8065], [0.0, 2.737, 5.8065]]}, "structure_after_relaxing_A": {"symbols": ["O", "O", "O", "O", "O", "O", "O", "O", "O", "O", "O", "O", "Ta", "Ta", "Ta", "Sb", "Na", "Na", "Na", "Na"], "cell": [[5.474, 0.0, 0.0], [0.0, 5.474, 0.0], [-0.000346, 0.007489, 7.754343]], "positions": [[1.14872, 1.594181, 7.490462], [3.886421, 1.152393, 0.270412], [1.587234, 4.329096, 7.483931], [4.324934, 3.887308, 0.26388], [0.373217, 0.072706, 1.939415], [2.343788, 2.823208, 1.941435], [1.161412, 1.580055, 4.164343], [3.89475, 1.167899, 3.588172], [1.578904, 4.31359, 4.166171], [4.312243, 3.901434, 3.59], [5.100438, -0.065217, 5.814928], [3.129867, 2.658281, 5.812907], [0.0, 0.0, 0.0], [2.737, 2.737, 0.0], [-0.000173, 0.003744, 3.877171], [2.736827, 2.740744, 3.877171], [2.753435, -0.136204, 1.937317], [-0.022814, 2.601203, 1.934898], [2.720219, 0.143693, 5.817025], [0.022468, 2.880286, 5.819444]]}}, {"material": "Sr₀.₅Pb₀.₅Ti₀.₇₅Ge₀.₂₅O₃", "is_an_ordered_model_of_an_alloy": true, "strains_along_the_cell_vectors_in_the_plane_percent": [-0.64, -0.64], "principal_strains_in_the_plane_percent": [-0.64, -0.64], "strain_along_the_growth_percent": 0.61, "mean_bonds_A": {"Ti–O": 1.957, "Ge–O": 1.909}, "mean_B_O_B_angles_degrees": {"in the plane": 175.1, "across the plane": 179.9}, "electronic_permittivity_r2scan": 6.05, "share_of_exact_exchange": 0.165, "orbitals_of_the_edges_r2scan": {"valence": {"O 2p": 0.715, "Pb 6s": 0.282}, "conduction": {"Ti 3d": 0.999}}, "gap_eV": {"r²SCAN": 1.795, "HSE06": 2.605, "dielectric-dependent hybrid": 2.668, "that hybrid with spin–orbit coupling": 2.644}, "structure_before_relaxing_A": {"symbols": ["O", "O", "O", "O", "O", "O", "O", "O", "O", "O", "O", "O", "Ti", "Ti", "Ti", "Ge", "Sr", "Pb", "Sr", "Pb"], "cell": [[5.474, 0.0, 0.0], [0.0, 5.474, 0.0], [0.0, 0.0, 7.820851]], "positions": [[1.23165, 1.50535, -0.195519], [3.96865, 1.23165, 0.195519], [1.50535, 4.24235, -0.195519], [4.24235, 3.96865, 0.195519], [0.273703, 0.0, 1.955213], [2.463297, 2.737, 1.955213], [1.23165, 1.50535, 4.105944], [3.96865, 1.23165, 3.714907], [1.50535, 4.24235, 4.105944], [4.24235, 3.96865, 3.714907], [-0.273703, 0.0, 5.865638], [3.010703, 2.737, 5.865638], [0.0, 0.0, 0.0], [2.737, 2.737, 0.0], [0.0, 0.0, 3.910425], [2.737, 2.737, 3.910425], [2.737, 0.0, 1.955213], [0.0, 2.737, 1.955213], [2.737, 0.0, 5.865638], [0.0, 2.737, 5.865638]]}, "structure_after_relaxing_A": {"symbols": ["O", "O", "O", "O", "O", "O", "O", "O", "O", "O", "O", "O", "Ti", "Ti", "Ti", "Ge", "Sr", "Pb", "Sr", "Pb"], "cell": [[5.474, 0.0, 0.0], [0.0, 5.474, 0.0], [0.000108, -0.000395, 7.838405]], "positions": [[1.298523, 1.44093, 7.836419], [4.000242, 1.265966, 0.001188], [1.473866, 4.20764, 7.837216], [4.175586, 4.032675, 0.001986], [0.002178, 0.000407, 1.968475], [2.734522, 2.736391, 2.000006], [1.435178, 1.348222, 3.921208], [4.097932, 1.406754, 3.917883], [1.376176, 4.066851, 3.920521], [4.038931, 4.125383, 3.917197], [5.47193, -0.000801, 5.86993], [2.739586, 2.737215, 5.838398], [-0.0, -0.0, 0.0], [2.737, 2.737, 0.0], [5.4e-05, -0.000197, 3.919202], [2.737054, 2.736803, 3.919202], [2.737008, -0.000155, 1.974516], [0.000199, 2.736899, 1.982735], [2.7371, -0.00024, 5.863889], [-9e-05, 2.736706, 5.85567]]}}], "superlattice": {"thicknesses_A": {"NaTa₀.₇₅Sb₀.₂₅O₃": 21.3, "Sr₀.₅Pb₀.₅Ti₀.₇₅Ge₀.₂₅O₃": 25.5}, "atoms_held": [1, 3, 6, 8, 11, 14, 17, 20, 23, 26, 29, 31, 34, 36, 39, 42, 45, 48, 51, 53, 56, 59, 63, 66, 70, 73, 76, 79, 82, 85, 89, 92, 95, 98, 102, 105, 108, 111, 115, 118], "structure_before_relaxing_A": {"symbols": ["O", "O", "O", "O", "O", "O", "O", "O", "O", "O", "O", "O", "O", "O", "O", "O", "O", "O", "O", "O", "O", "O", "O", "O", "O", "O", "O", "O", "O", "O", "O", "O", "O", "Ta", "Ta", "Ta", "Ta", "Ta", "Ta", "Ta", "Ta", "Sb", "Sb", "Sb", "Na", "Na", "Na", "Na", "Na", "Na", "Na", "Na", "Na", "Na", "Na", "O", "O", "O", "O", "O", "O", "O", "O", "O", "O", "O", "O", "O", "O", "O", "O", "O", "O", "O", "O", "O", "O", "O", "O", "O", "O", "O", "O", "O", "O", "O", "O", "O", "O", "O", "O", "O", "O", "O", "Ti", "Ti", "Ti", "Ti", "Ti", "Ti", "Ti", "Ti", "Ti", "Ti", "Ge", "Ge", "Ge", "Sr", "Sr", "Sr", "Pb", "Pb", "Pb", "Sr", "Sr", "Sr", "Sr", "Pb", "Pb", "Pb"], "cell": [[5.474, 0.0, 0.0], [0.0, 5.474, 0.0], [-0.0006, 0.019311, 46.79926]], "positions": [[1.148465, 1.606003, 46.535379], [1.14872, 1.594181, 7.490462], [1.148374, 1.60167, 15.244805], [3.886075, 1.159882, 8.024755], [3.885729, 1.167371, 15.779098], [1.586979, 4.340918, 46.528848], [1.587234, 4.329096, 7.483931], [1.586888, 4.336585, 15.238274], [4.324588, 3.894797, 8.018223], [4.324242, 3.902286, 15.772566], [0.373217, 0.072706, 1.939415], [0.372871, 0.080195, 9.693758], [0.372525, 0.087684, 17.448101], [2.343788, 2.823208, 1.941435], [2.343442, 2.830697, 9.695778], [2.343096, 2.838186, 17.450121], [1.161412, 1.580055, 4.164343], [1.161066, 1.587544, 11.918686], [1.16072, 1.595033, 19.673029], [3.89475, 1.167899, 3.588172], [3.894404, 1.175388, 11.342515], [3.894058, 1.182877, 19.096858], [1.578904, 4.31359, 4.166171], [1.578558, 4.321079, 11.920514], [1.578212, 4.328568, 19.674857], [4.312243, 3.901434, 3.59], [4.311897, 3.908923, 11.344343], [4.311551, 3.916412, 19.098686], [5.100438, 5.408783, 5.814928], [5.100092, 5.416272, 13.569271], [3.129867, 2.658281, 5.812907], [3.129521, 2.66577, 13.56725], [3.129175, 2.673259, 21.321593], [-0.0, 0.0, 0.0], [5.473654, 0.007489, 7.754343], [5.473308, 0.014978, 15.508686], [2.736654, 2.744489, 7.754343], [2.736308, 2.751978, 15.508686], [5.473827, 0.003744, 3.877171], [5.473481, 0.011233, 11.631514], [5.473135, 0.018722, 19.385857], [2.736827, 2.740744, 3.877171], [2.736481, 2.748233, 11.631514], [2.736135, 2.755722, 19.385857], [2.753435, 5.337796, 1.937317], [2.753089, 5.345285, 9.69166], [2.752743, 5.352774, 17.446003], [5.451186, 2.601203, 1.934898], [5.45084, 2.608692, 9.689241], [5.450494, 2.616181, 17.443584], [2.720219, 0.143693, 5.817025], [2.719873, 0.151182, 13.571368], [0.022468, 2.880286, 5.819444], [0.022122, 2.887775, 13.573787], [0.021776, 2.895264, 21.32813], [1.29749, 1.461821, 23.282059], [1.297598, 1.461426, 31.120464], [1.297706, 1.461031, 38.958869], [3.999317, 1.286462, 23.285233], [3.999425, 1.286067, 31.123638], [3.999533, 1.285672, 38.962043], [4.000242, 1.265966, 0.001188], [1.472833, 4.228531, 23.282856], [1.472941, 4.228136, 31.121261], [1.473049, 4.227741, 38.959666], [4.174661, 4.053171, 23.286031], [4.174769, 4.052776, 31.124436], [4.174877, 4.052381, 38.962841], [4.175586, 4.032675, 0.001986], [0.001253, 0.020903, 25.25252], [0.001361, 0.020508, 33.090925], [0.001469, 0.020113, 40.92933], [2.733597, 2.756887, 25.284051], [2.733705, 2.756492, 33.122456], [2.733813, 2.756097, 40.960861], [1.434253, 1.368718, 27.205253], [1.434361, 1.368323, 35.043658], [1.434469, 1.367928, 42.882063], [4.097007, 1.42725, 27.201928], [4.097115, 1.426855, 35.040333], [4.097223, 1.42646, 42.878738], [1.375251, 4.087347, 27.204566], [1.375359, 4.086952, 35.042971], [1.375467, 4.086557, 42.881376], [4.038006, 4.145879, 27.201242], [4.038114, 4.145484, 35.039647], [4.038222, 4.145089, 42.878052], [5.470897, 0.02009, 21.31557], [5.471005, 0.019695, 29.153975], [5.471113, 0.0193, 36.99238], [5.471221, 0.018905, 44.830785], [2.738661, 2.757711, 29.122443], [2.738769, 2.757316, 36.960848], [2.738877, 2.756921, 44.799253], [5.473075, 0.020496, 23.284045], [5.473183, 0.020101, 31.12245], [5.473291, 0.019706, 38.960855], [2.736075, 2.757496, 23.284045], [2.736183, 2.757101, 31.12245], [2.736291, 2.756706, 38.960855], [2.737, 2.737, 0.0], [5.473129, 0.020299, 27.203247], [5.473237, 0.019904, 35.041652], [5.473345, 0.019509, 42.880057], [2.736129, 2.757299, 27.203247], [2.736237, 2.756904, 35.041652], [2.736345, 2.756509, 42.880057], [2.736083, 0.020341, 25.258561], [2.736191, 0.019946, 33.096966], [2.736299, 0.019551, 40.935371], [5.473274, 2.757395, 25.26678], [5.473382, 2.757, 33.105185], [-0.00051, 2.756605, 40.94359], [2.736067, 0.020651, 21.309529], [2.736175, 0.020256, 29.147934], [2.736283, 0.019861, 36.986339], [2.736391, 0.019466, 44.824744], [5.472985, 2.757202, 29.139715], [5.473093, 2.756807, 36.97812], [5.473201, 2.756412, 44.816525]]}, "structure_after_relaxing_A": {"symbols": ["O", "O", "O", "O", "O", "O", "O", "O", "O", "O", "O", "O", "O", "O", "O", "O", "O", "O", "O", "O", "O", "O", "O", "O", "O", "O", "O", "O", "O", "O", "O", "O", "O", "Ta", "Ta", "Ta", "Ta", "Ta", "Ta", "Ta", "Ta", "Sb", "Sb", "Sb", "Na", "Na", "Na", "Na", "Na", "Na", "Na", "Na", "Na", "Na", "Na", "O", "O", "O", "O", "O", "O", "O", "O", "O", "O", "O", "O", "O", "O", "O", "O", "O", "O", "O", "O", "O", "O", "O", "O", "O", "O", "O", "O", "O", "O", "O", "O", "O", "O", "O", "O", "O", "O", "O", "Ti", "Ti", "Ti", "Ti", "Ti", "Ti", "Ti", "Ti", "Ti", "Ti", "Ge", "Ge", "Ge", "Sr", "Sr", "Sr", "Pb", "Pb", "Pb", "Sr", "Sr", "Sr", "Sr", "Pb", "Pb", "Pb"], "cell": [[5.474, 0.0, 0.0], [0.0, 5.474, 0.0], [-0.0006, 0.019311, 46.79926]], "positions": [[1.250691, 1.532016, 46.605364], [1.14872, 1.594181, 7.490462], [1.140115, 1.605767, 15.234753], [3.886075, 1.159882, 8.024755], [3.865579, 1.147507, 15.75043], [1.566657, 4.286002, 46.629034], [1.587234, 4.329096, 7.483931], [1.587097, 4.336225, 15.267623], [4.324588, 3.894797, 8.018223], [4.32961, 3.891231, 15.772492], [0.325467, 0.071019, 1.956929], [0.372871, 0.080195, 9.693758], [0.329009, 0.140066, 17.44298], [2.404378, 2.782481, 1.939431], [2.343442, 2.830697, 9.695778], [2.376909, 2.776294, 17.448769], [1.156736, 1.571379, 4.1655], [1.161066, 1.587544, 11.918686], [1.129502, 1.618483, 19.679004], [3.87839, 1.135498, 3.618804], [3.894404, 1.175388, 11.342515], [3.838246, 1.128136, 19.208434], [1.584173, 4.308537, 4.152511], [1.578558, 4.321079, 11.920514], [1.620067, 4.371312, 19.533771], [4.33431, 3.871781, 3.611779], [4.311897, 3.908923, 11.344343], [4.320538, 3.900446, 19.111867], [5.095479, 5.399, 5.824822], [5.100092, 5.416272, 13.569271], [3.123057, 2.656354, 5.816319], [3.129521, 2.66577, 13.56725], [3.009234, 2.779806, 21.325267], [-0.011743, -0.028882, 0.051102], [5.473654, 0.007489, 7.754343], [5.469595, 0.022517, 15.505666], [2.736654, 2.744489, 7.754343], [2.743159, 2.748362, 15.503209], [5.465298, -0.004266, 3.901717], [5.473481, 0.011233, 11.631514], [5.470778, 0.006557, 19.391792], [2.740633, 2.730924, 3.875425], [2.736481, 2.748233, 11.631514], [2.725438, 2.749444, 19.387019], [2.730877, 5.367005, 1.882855], [2.753089, 5.345285, 9.69166], [2.731942, 5.363179, 17.435066], [5.445851, 2.619915, 1.887377], [5.45084, 2.608692, 9.689241], [5.473708, 2.627837, 17.438037], [2.717589, 0.140427, 5.810841], [2.719873, 0.151182, 13.571368], [0.020257, 2.874071, 5.815919], [0.022122, 2.887775, 13.573787], [-0.016024, 2.828948, 21.576334], [1.346771, 1.377086, 23.18109], [1.297598, 1.461426, 31.120464], [1.292859, 1.475649, 38.928245], [4.045592, 1.31868, 23.387692], [3.999425, 1.286067, 31.123638], [4.006239, 1.317374, 38.9738], [3.947249, 1.203197, 0.115641], [1.390617, 4.128981, 23.233111], [1.472941, 4.228136, 31.121261], [1.45911, 4.238512, 38.934064], [4.091238, 4.109166, 23.4398], [4.174769, 4.052776, 31.124436], [4.147234, 4.092463, 38.977783], [4.279534, 3.919594, 0.149565], [0.093257, 0.000972, 25.269379], [0.001361, 0.020508, 33.090925], [0.057963, 0.050907, 40.913687], [2.637516, 2.723816, 25.303092], [2.733705, 2.756492, 33.122456], [2.66492, 2.760857, 40.950545], [1.425666, 1.367017, 27.270331], [1.434361, 1.368323, 35.043658], [1.422884, 1.388991, 42.920536], [4.076646, 1.400717, 27.185901], [4.097115, 1.426855, 35.040333], [4.09921, 1.428395, 42.788982], [1.379323, 4.085935, 27.248706], [1.375359, 4.086952, 35.042971], [1.390557, 4.118092, 42.911328], [4.048337, 4.120074, 27.160779], [4.038114, 4.145484, 35.039647], [4.050884, 4.155577, 42.780894], [5.277223, -0.08287, 21.329376], [5.44454, -0.005084, 29.160028], [5.471113, 0.0193, 36.99238], [5.339008, 0.013374, 44.819504], [2.771201, 2.761843, 29.130077], [2.738769, 2.757316, 36.960848], [2.894481, 2.766986, 44.767934], [5.464145, 0.09574, 23.309861], [5.473183, 0.020101, 31.12245], [5.490335, -0.007623, 38.9448], [2.745685, 2.821114, 23.327999], [2.736183, 2.757101, 31.12245], [2.742242, 2.735728, 38.960152], [2.678723, 2.725954, 0.072115], [5.486645, 0.062166, 27.214101], [5.473237, 0.019904, 35.041652], [5.460295, 0.00903, 42.837799], [2.731041, 2.764738, 27.216852], [2.736237, 2.756904, 35.041652], [2.738464, 2.764212, 42.878607], [2.738737, 0.044272, 25.288128], [2.736191, 0.019946, 33.096966], [2.737792, 0.013829, 40.915531], [5.47492, 2.85647, 25.265543], [5.473382, 2.757, 33.105185], [0.01505, 2.717174, 40.925327], [2.727468, 0.072106, 21.492364], [2.741322, 0.022791, 29.156838], [2.736283, 0.019861, 36.986339], [2.722689, 0.053828, 44.769121], [5.464672, 2.801055, 29.142058], [5.473093, 2.756807, 36.97812], [5.429108, 2.751655, 44.761573]]}}, "run_times": ["r²SCAN relaxation of a strained layer in the DFT code, 4 runs (20 atoms): 47 to 134 s each on 16 vCPUs (Intel Xeon).", "r²SCAN bands and permittivity of a strained layer in the DFT code, 2 runs (20 atoms): 168 to 181 s each on 16 vCPUs (Intel Xeon).", "r²SCAN, HSE06, dielectric-dependent hybrid and spin–orbit levels of a strained layer in the DFT code, 2 runs (20 atoms): 203 to 253 s each on 16 vCPUs (Intel Xeon).", "r²SCAN relaxation of the superlattice (120 atoms): 608 s on 16 vCPUs (Intel Xeon)."]}